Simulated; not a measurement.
{"formula": "Cs3TlMg2I8", "space_group": "P-3m1", "property": "relaxed structure and formation energy", "method": {"name": "r²SCAN+rVV10", "program": "our DFT code"}, "notes": ["A learned potential took the relaxation's first steps, and DFT finished it. No distortion of lower symmetry was looked for, except any that an order of spins or orbitals brings, so the crystal may be unstable against one.", "The values with spin–orbit coupling rest on a further run, with no atom moved. All the others leave it out. In our tests on six compounds, our DFT code and VASP differed by 0.01 eV per atom on average in the coupling's effect on the formation energy.", "The hull is built from a list of measured and predicted phases of these elements, in the same method. Most of those were relaxed by a learned potential and then loosely by DFT, which in a few left the potential's cell as it was.", "Without spin–orbit coupling, which lowers free atoms of Tl, Pb, Bi and Po, the cohesive energy is too high.", "A label such as Cs1 counts that element's sites, in the structure's order.", "The formation energy is relative to bcc Cs, hcp Tl, hcp Mg and solid I₂.", "Our list of phases has no other structure of this formula, so none was compared.", "Without spin–orbit coupling, the gap in r²SCAN+rVV10 of a halide of Tl or Pb is typically about 10% too narrow.", "With spin–orbit coupling a gap in r²SCAN+rVV10 is usually too narrow, so it needn't be nearer the real one than the gap without."], "structure": {"cell": {"a": 8.504, "c": 10.828}, "sites": [["Cs", "1a", 0, 0, 0], ["Cs", "2d", "1/3", "2/3", 0.3995], ["Tl", "1b", 0, 0, 0.5], ["Mg", "2d", "1/3", "2/3", 0.8157], ["I", "2d", "1/3", "2/3", 0.0604], ["I", "6i", 0.1673, 0.8327, 0.7049]], "relaxed_in": "r²SCAN+rVV10", "before_relaxation": {"source": "a calculated one from the Alexandria database", "space_group": "P-3m1", "cell": {"a": 8.847, "c": 10.964}, "sites": [["Cs", "1a", 0, 0, 0], ["Cs", "2d", "1/3", "2/3", 0.3886], ["Tl", "1b", 0, 0, 0.5], ["Mg", "2d", "1/3", "2/3", 0.8048], ["I", "2d", "1/3", "2/3", 0.0481], ["I", "6i", 0.1696, 0.8304, 0.6997]]}}, "values": {"formation_energy_eV_per_atom": -1.35, "energy_above_hull_meV_per_atom": 66, "cohesive_energy_eV_per_atom": 2.77, "band_gap_eV": 3.82, "gap_is_direct": false, "least_direct_gap_eV": 4.03, "density_g_per_cm3": 4.08, "volume_Å3_per_atom": 48.44, "magnetic_order": "none", "formation_energy_with_spin_orbit_eV_per_atom": -1.325, "band_gap_with_spin_orbit_eV": 3.33, "least_direct_gap_with_spin_orbit_eV": 3.4, "dimensions_of_bonding": 3, "is_polar": false, "nearest_neighbours_Å": {"Mg–I": 2.65, "Tl–I": 3.32, "Cs–I": 3.67}, "neighbours": {"Cs1": "6 I at 4.04 Å", "Cs2": "10 I (1 at 3.67, 3 at 4.11 and 6 at 4.40 Å)", "Tl": "6 I at 3.32 Å [TlI₆ octahedron, angles 80 to 100°]", "Mg": "4 I (1 at 2.65 and 3 at 2.72 Å) [MgI₄ tetrahedron, angles 102 to 116°]", "I1": "1 Mg at 2.65 Å and 1 Cs at 3.67 Å", "I2": "1 Mg at 2.72 Å, 1 Tl at 3.32 Å and 4 Cs (1 at 4.04, 1 at 4.11 and 2 at 4.40 Å)"}, "lowest_mixture_of_other_formulas": [{"formula": "CsMgI3", "space_group": "P6_3/mmc", "share_of_atoms": 0.714, "formation_energy_eV_per_atom": -1.478, "structure_is_from": "the Materials Project"}, {"formula": "CsI", "space_group": "Pm-3m", "share_of_atoms": 0.143, "formation_energy_eV_per_atom": -1.802, "structure_is_from": "the Materials Project"}, {"formula": "TlI", "space_group": "Cmcm", "share_of_atoms": 0.143, "formation_energy_eV_per_atom": -0.724, "structure_is_from": "the Materials Project"}], "energy_above_that_mixture_meV_per_atom": 66}, "notes_on_the_results": {"notes": ["Through its 6 I, Tl shares corners with 6 Mg. Through its 4 I, Mg shares corners with 3 Tl. That count leaves out Cs.", "No moments survive from a start with parallel spins.", "The band gap is indirect, from K to a point near k = (0, 0, 0.25). The least direct gap lies at M. Here k is in the reciprocal axes of the conventional cell."], "on_the_method": {"known_error": "On compounds with a large volume per atom in our tests, it missed measured formation enthalpies by 0.06 eV per atom and volumes by 1.7% on average. Its competing phases and elements may have used any of our builds. Put on one zero, their energies agreed within 0.13 meV per atom in nine of ten, but about one magnetic run in fifty ended in another state."}}, "run_times": {"relaxation_and_ground_state": ["The learned potential PET-MAD, first guess at the structure, which DFT may not use (14 atoms): 22 s on 4 vCPUs (Intel Xeon).", "Our DFT code, r²SCAN+rVV10 single point, 2 runs (14 atoms, 18 k-points): 15 s and 39 s (spin-polarised) on 4 vCPUs (Intel Xeon).", "Our DFT code, r²SCAN+rVV10 relaxation, 2 runs (14 atoms): 7 s (18 k-points, 6 steps) and 12 s (72 k-points, 2 steps) on 16 vCPUs.", "Our DFT code, r²SCAN+rVV10 single point with band energies, 4 runs (14 atoms, 18 k-points): from 5 s to 17 s (both of those: bands at 15 k-points) on 16 vCPUs, summing to 43 s.", "Our DFT code, r²SCAN+rVV10+SOC single point with band energies, 2 runs (14 atoms, 18 k-points): 22 s (with a search for the band edges over many further k-points) and 25 s (bands at 10 k-points) on 16 vCPUs (Intel Xeon).", "Together these used 34 vCPU-minutes."]}}